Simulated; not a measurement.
{"formula": "Ag7Au2", "space_group": "P-62m", "property": "Mössbauer parameters", "of": {"nucleus": "197Au"}, "method": {"name": "r²SCAN", "program": "dft", "known_error": "Those of linear gold(I) were 11 to 38% too small, and those of square-planar gold(III) up to 1.9 mm/s off, most of all where the measured one is near zero."}, "notes": ["Spin–orbit coupling is left out, which can move the gradients at and beside Au. In our tests it moved some heavy elements' by next to nothing, and Bi's in Bi₂Se₃ by over half."], "caution": "The crystal's structure or ground state is in some doubt; see the notes after the results.", "values": {"sites": {"Au": {"isomer_shift_mm_per_s": null, "quadrupole_splitting_mm_per_s": -0.38}}}, "structure": {"cell": {"a": 7.999, "c": 2.845}, "sites": [["Ag", "1a", 0, 0, 0], ["Ag", "3f", 0.3584, 0, 0], ["Ag", "3g", 0.6945, 0, 0.5], ["Au", "2d", "1/3", "2/3", 0.5]], "relaxed_in": "r²SCAN", "starting_structure": "a calculated one from the Alexandria database"}, "ground_state": {"method": "r²SCAN", "program": "dft", "energy_above_hull_meV_per_atom": 34, "magnetic_order": "none"}, "notes_on_the_results": {"notes": ["The parameters are for atoms at rest. Velocities are for the γ ray of 77.3 keV. The splitting has the sign of eQVzz, for the ground level's tabulated quadrupole moment Q of +547 mb (Stone, IAEA, INDC(NDS)-0833, 2021).", "At Au the isomer shift comes out as +1.33 mm/s.", "At Au, a coarser mesh of k-points changes the quadrupole splitting by 0.10 mm/s.", "So its gradient, in 10²¹ V/m², isn't given as a value: Vzz = −3.62 along c (towards a neighbouring Au) and η = 0.", "By Löwdin's projections in the DFT code, Au's d orbitals hold 9.80 electrons, and dxy + dx²−y² − (dxz + dyz)/2 − dz² is +0.02, with z along the axis of Vzz. These counts move charge from anions to cations, so they compare only between sites with like neighbours, and to about 0.03 electron. A positive imbalance makes Vzz more positive, but uneven p orbitals, which aren't counted, often outweigh it.", "The isomer shift is against a source in Pt, from the density at the nucleus by a straight line that is fitted to the measured shifts of 12 sites. It misses those by nearly a fifth of their range, so the shift isn't given as a value.", "The remaining notes are on the crystal's structure and ground state.", "Another structure of this formula, one from Alexandria in space group P-31m, lies 19 meV per atom below the crystal."]}, "run_times": {"this_property": ["r²SCAN single point with electric field gradients (9 atoms, 3,509 k-points): 86 s on 4 vCPUs (Intel Xeon).", "r²SCAN single point with electric field gradients on a coarser k-mesh as a check (9 atoms, 1,408 k-points): 81 s on 4 vCPUs (Intel Xeon).", "r²SCAN single point (9 atoms, 612 k-points): 57 s on 4 vCPUs (Intel Xeon).", "Together these used 15 vCPU-minutes."]}}